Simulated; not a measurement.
{"formula": "Cu2O3", "space_group": "Fdd2", "property": "spin–orbit splittings at the band edges", "method": {"name": "r²SCAN with spin–orbit coupling", "program": "dft", "known_error": "In our tests on 11 semiconductors with no atom heavier than tellurium, r²SCAN's split-off energies were typically 5% under the measured ones (in Carrier and Wei, arXiv:cond-mat/0403409), while its gaps are usually too narrow, and its spin splittings have had only one test against measurement (Sakano et al., arXiv:1205.3005)."}, "notes": ["The bands, and so the gap, were made self-consistent with spin–orbit coupling, with no atom moved.", "Coordinates of k are in the reciprocal axes of the conventional cell."], "caution": "The crystal's structure or ground state is in some doubt; see the notes after the results.", "values": {"r²SCAN_gap_without_the_coupling_eV": 0.42, "r²SCAN_gap_with_the_coupling_eV": 0.41, "valence_top_at": "near k = (0.95, 0.57, 0.2)", "conduction_bottom_at": "near k = (0.99, 0.66, 0.23)", "valence_spin_splitting_meV": 1, "conduction_spin_splitting_meV": 13}, "structure": {"cell": {"a": 9.577, "b": 11.875, "c": 3.446}, "sites": [["Cu", "16b", 0.1165, 0.2031, 0], ["O", "8a", 0, 0, 0.0763], ["O", "16b", 0.018, 0.3318, 0.1223]], "relaxed_in": "r²SCAN", "starting_structure": "a calculated one from the Alexandria database"}, "ground_state": {"method": "r²SCAN", "program": "dft", "energy_above_hull_meV_per_atom": 73, "magnetic_order": "none"}, "notes_on_the_results": {"notes": ["Without the coupling, neither edge is a threefold level that lies clear of the other bands, so no split-off energy is given.", "Spins at the valence edge: the band's two branches lie 1.3 meV apart. The edge is a valley away from the k-points at which time reversal makes them meet, so it has no linear coefficient. Of such points the band comes nearest to the edge at the zone-boundary point k = (1, 0, 0), 47 meV lower, near which its branches part by 2αk, with α of 0.06 eV Å across [0 1 0] and next to nothing along it.", "Spins at the conduction edge: the band's two branches lie 13 meV apart, with their spins along [1 0 0]. The edge is a valley away from the k-points at which time reversal makes them meet, so it has no linear coefficient.", "The remaining notes are on the crystal's structure and ground state.", "In r²SCAN, a gap as narrow as this crystal's is often half the real one, or less."]}, "run_times": {"this_property": ["r²SCAN+SOC single point with band energies (10 atoms, 192 k-points, with a search for the band edges over many further k-points): 19 s on 16 vCPUs (AMD EPYC)."]}}